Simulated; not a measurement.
{"subject": "A step of wet etching: the Ge–O bond of Ge(OH)₃–OSiH₃, attacked in water by HF₂⁻, with 2 further water molecules", "context": "The cluster is a free molecule that stands for one site of SiGe's oxide, with no lattice to hold it. The etchant is met in buffered and dilute HF. Clusters and etchants are crossed systematically, so this needn't be a workable etch, and one step's rate isn't a film's etch rate.", "cluster_smiles": "[OH][Ge:1]([OH])([OH])[O:2][SiH3]", "etchant_smiles": "[F-:3].F", "numbered_atoms": "1 is the centre, 2 leaves it, and 3 or an atom like it attacks. Protons on N, O, S and halogens are free to move, so the names are of the starting forms.", "total_charge": -1, "method": {"search": "A learned potential (OrbMol-v2), with a correction for the solvent that we fitted to DFT, searched at random for the complexes, intermediates and saddles, with protons passing directly or by way of the other molecules. It kept only paths on which the named etchant breaks the named bond, though a water may bind the centre too, and which leave the cluster's other bonds whole. So an attack by another of the molecules, on another bond or on a capping group may be faster. Most of that search ran on a quicker network that we taught to copy the potential, which then refined the lowest. All structures are closed shells, so no path by way of radicals, or of the solid's own electrons and holes, was searched.", "structures_and_vibrations": "B3LYP-D4 in PySCF, in a C-PCM continuum of water with SMD's radii (but at least 2 Å for metals), then converged the lowest candidates, followed each saddle downhill to both its ends by relaxations in short steps, and gave the vibrations, by differences of its forces. Its basis is def2-SVP on H to F, and def2-TZVP on heavier atoms without the main groups' f functions, with diffuse functions on N, chalcogens and halogens. Every structure, vibration and energy here is from DFT or beyond. ", "energies": "Final energies are single points by PySCF, in the def2-TZVPD basis with density fitting, in SMD's continuum of water at 25 °C, with SMD18's radii for Br and I and at least 2 Å for each metal. Elements past Kr have def2's scalar-relativistic core potentials, and there is no other relativity, no spin–orbit coupling and no counterpoise correction. The second continuum is C-PCM, with 1.2 times the van der Waals radii (1.32 Å for H, and at least 2.4 Å for metals) and no surface tensions. The values in a vacuum are on the same structures. There most ions with two or more negative charges don't bind their last electrons, which only the basis holds in. CCSD(T) is a composite estimate of its basis limit in a vacuum, with ωB97M-V's solvation energy added: Hartree–Fock in quadruple zeta, MP2's correlation extrapolated from triple and quadruple zeta (both by PySCF), and Psi4's DLPNO-CCSD(T) less its local MP2 in triple zeta, with its normal cut-offs, but for a tight one on pairs and looser ones on triples. The bases are jun-cc-pV(n+d)Z for H, B to F and Al to Cl, cc-pwCVnZ for the d block, and aug-cc-pwCVnZ less its highest diffuse shell for the heavier p block, with core potentials from Cu on. The d block's outer cores and the heavier p block's d shells are correlated, and other cores are frozen. On 14 small reactions of ours, the local approximation was 0.014 eV (0.6% of their mean size) from canonical CCSD(T) on average, and at most 0.04 eV (3%), and bound every complex a little too weakly.", "charges_and_bond_orders": "Charges, Wiberg's bond orders (both in intrinsic atomic orbitals) and frontier levels are ωB97M-V's in SMD. Atoms are numbered by their lines in that point's own structure, and angles are in degrees.", "free_energies": "A free energy adds to each method's energy the zero-point and thermal terms of a rigid rotor and harmonic oscillator, with Grimme's free-rotor entropy for soft modes, at 1 mol/L. Each state is the lowest arrangement that was found for it, with no symmetry number or entropy of conformers, so values are for one bond. Changes of conformer and of hydrogen bonds, the moves of protons away from an intermediate's centre or within the reactants' and products' complexes, and a metal's uptake of water are all taken to be fast.", "barriers_and_rates": "The barrier is the largest rise in free energy along the path, from the separate reactants, their complex, or any intermediate that is reached before that rise's top. B3LYP-D4, with estimated thermal terms, judges which minima off the path are so reached. But where such a minimum seemed deep enough to raise the barrier, and its way in lay within about 30 kJ/mol of that top, ωB97M-V at 25 °C settles it for all methods. Every method's barrier is along the path that is lowest by ωB97M-V, which needn't be its own lowest. Rates are Eyring's, with no tunnelling or recrossing. The continuum is that of pure water at 25 °C at every temperature, which is a rough stand-in for a hot or concentrated bath, and its own entropy is counted in the energy. Bringing molecules together costs a gas's entropy here, so a barrier from the separate reactants probably grows too fast with temperature, by roughly 15 kJ/mol in 100 K, and these rates give no reliable activation energy."}, "known_errors": "These calculations missed their check against measurements, in every method. On 31 measured rates of molecules in water, ωB97M-V's barriers are 13 kJ/mol (17%) off on average, which is over a hundredfold in rate. It orders 49 of 53 clearly different pairs of molecules' rates rightly, but its differences are about as far off as the measured ones are large. Against 19 etch rates of Si, Ge and their compounds, each taken as one site's barrier, it's 27 kJ/mol (30%) off, and orders only 16 of 21 clear pairs rightly, so it doesn't predict selectivities. Its 22 activation energies are 30 kJ/mol (51%) too low on average. No molecule tested an oxidation, fluoride's attack on Si, or any bond of Si or Ge but Si–O, and nothing tested HfO₂, ZrO₂, a low-k film or any III–V compound but AlN. In our own tests, three new searches in place of the one, with an earlier and less thorough way of following them up, moved 102 barriers by 4 kJ/mol (6%) on average, 13 of them by over 10, and by at most 26. Converging and vibrating the structures again in a triple-zeta basis on every atom moved 21 smaller cases' barriers by 1.2 kJ/mol (1.4%) on average, and by at most 4. The forces leave out the grid's response. Adding it, on a finer grid, moved 34 structures' free energies by 0.3 kJ/mol on average (0.4% of a typical barrier), and by at most 3.", "separate_reactants": {"about": "The zero of every level is the cluster alone at 1 mol/L, and the etchant together with its waters at 1 mol/L, each in the continuum. The etchant's waters are arranged as in a further search, for forms with fewer hydrogen bonds, whose softer vibrations lower the free energy. ", "cluster": {"centre": "Ge2", "centre's_charge": 1.8, "centre's_neighbours": [{"atoms": "Ge2–O5", "group": "O(Si), which leaves", "length_ang": 1.762, "bond_order": 0.74, "charge": -0.98, "hydrogen_bonds_accepted": 0}, {"atoms": "Ge2–O1", "group": "OH", "length_ang": 1.772, "bond_order": 0.78, "charge": -0.86, "hydrogen_bonds_accepted": 0, "angle_from_the_leaving_atom": 102}, {"atoms": "Ge2–O3", "group": "OH", "length_ang": 1.771, "bond_order": 0.78, "charge": -0.87, "hydrogen_bonds_accepted": 0, "angle_from_the_leaving_atom": 113}, {"atoms": "Ge2–O4", "group": "OH", "length_ang": 1.771, "bond_order": 0.78, "charge": -0.87, "hydrogen_bonds_accepted": 0, "angle_from_the_leaving_atom": 112}], "highest_filled_eV": -11.138, "lowest_empty_eV": 0.47, "imaginary_modes_counted_as_real_per_cm": ["2i"]}, "etchant_with_its_waters": {"molecules": "HF₂⁻ + 2 H₂O", "highest_filled_eV": -11.267, "imaginary_modes_counted_as_real_per_cm": ["16i", "4i"]}}, "mechanism": "associative: the centre takes a new group, and the bond breaks afterwards", "lowest_path_found": [{"point": "the reactants' complex", "molecules": "GeSiH₆O₄ + HF₂⁻ + 2 H₂O", "free_energy_at_25_C_kJ_per_mol": {"ωB97M-V": 15.0, "PBE0-D3(BJ)": 10.1, "r²SCAN-D4": 4.3, "LC-ωPBE-D3(BJ)": 19.6, "ωB97M-V in C-PCM": 8.1}, "energy_without_thermal_terms_by_ωB97M-V_kJ_per_mol": -57.6, "centre": "Ge2", "centre's_charge": 1.77, "centre's_neighbours": [{"atoms": "Ge2–O5", "group": "O(Si), which leaves", "length_ang": 1.767, "bond_order": 0.73, "charge": -0.98, "hydrogen_bonds_accepted": 0}, {"atoms": "Ge2–O1", "group": "OH", "length_ang": 1.774, "bond_order": 0.77, "charge": -0.9, "hydrogen_bonds_accepted": 0, "angle_from_the_leaving_atom": 105}, {"atoms": "Ge2–O3", "group": "OH", "length_ang": 1.768, "bond_order": 0.79, "charge": -0.9, "hydrogen_bonds_accepted": 0, "angle_from_the_leaving_atom": 105}, {"atoms": "Ge2–O4", "group": "OH", "length_ang": 1.768, "bond_order": 0.79, "charge": -0.9, "hydrogen_bonds_accepted": 0, "angle_from_the_leaving_atom": 106}], "imaginary_modes_counted_as_real_per_cm": ["5i"]}, {"point": "saddle 1", "what": "Between the two ends of its descents, Ge2–F7 forms.", "unstable_mode_per_cm": "102i", "that_mode_mostly_changes": ["Ge2–F7"], "free_energy_at_25_C_kJ_per_mol": {"ωB97M-V": 29.5, "PBE0-D3(BJ)": 32.2, "r²SCAN-D4": 21.0, "LC-ωPBE-D3(BJ)": 39.3, "ωB97M-V in C-PCM": 23.7}, "energy_without_thermal_terms_by_ωB97M-V_kJ_per_mol": -50.2, "centre": "Ge2", "centre's_charge": 1.75, "centre's_neighbours": [{"atoms": "Ge2–O5", "group": "O(Si), which leaves", "length_ang": 1.795, "bond_order": 0.68, "charge": -1.0, "hydrogen_bonds_accepted": 0}, {"atoms": "Ge2–O1", "group": "OH", "length_ang": 1.795, "bond_order": 0.72, "charge": -0.84, "hydrogen_bonds_accepted": 1, "angle_from_the_leaving_atom": 99}, {"atoms": "Ge2–O3", "group": "OH", "length_ang": 1.777, "bond_order": 0.78, "charge": -0.87, "hydrogen_bonds_accepted": 0, "angle_from_the_leaving_atom": 97}, {"atoms": "Ge2–O4", "group": "OH", "length_ang": 1.769, "bond_order": 0.79, "charge": -0.9, "hydrogen_bonds_accepted": 0, "angle_from_the_leaving_atom": 103}, {"atoms": "Ge2–F7", "group": "F", "length_ang": 2.396, "bond_order": 0.16, "charge": -0.63, "hydrogen_bonds_accepted": 1, "angle_from_the_leaving_atom": 171}]}, {"point": "intermediate 1", "what": "an adduct", "molecules": "GeSiH₆O₄F⁻ + HF + 2 H₂O", "free_energy_at_25_C_kJ_per_mol": {"ωB97M-V": 16.5, "PBE0-D3(BJ)": 21.4, "r²SCAN-D4": 7.8, "LC-ωPBE-D3(BJ)": 25.5, "ωB97M-V in C-PCM": 5.5}, "energy_without_thermal_terms_by_ωB97M-V_kJ_per_mol": -63.8, "centre": "Ge2", "centre's_charge": 1.76, "centre's_neighbours": [{"atoms": "Ge2–O5", "group": "O(Si), which leaves", "length_ang": 1.801, "bond_order": 0.68, "charge": -0.99, "hydrogen_bonds_accepted": 0}, {"atoms": "Ge2–O1", "group": "OH", "length_ang": 1.801, "bond_order": 0.74, "charge": -0.89, "hydrogen_bonds_accepted": 0, "angle_from_the_leaving_atom": 121}, {"atoms": "Ge2–O3", "group": "OH", "length_ang": 1.817, "bond_order": 0.68, "charge": -0.85, "hydrogen_bonds_accepted": 1, "angle_from_the_leaving_atom": 117}, {"atoms": "Ge2–O4", "group": "OH", "length_ang": 1.869, "bond_order": 0.57, "charge": -0.83, "hydrogen_bonds_accepted": 1, "angle_from_the_leaving_atom": 92}, {"atoms": "Ge2–F7", "group": "F", "length_ang": 1.895, "bond_order": 0.45, "charge": -0.65, "hydrogen_bonds_accepted": 0, "angle_from_the_leaving_atom": 89}]}, {"point": "saddle 2", "what": "Between the two ends of its descents, Ge2–O5 breaks and H17 moves from F8 to O5.", "unstable_mode_per_cm": "78i", "that_mode_mostly_changes": ["Ge2–O5"], "free_energy_at_25_C_kJ_per_mol": {"ωB97M-V": 44.5, "PBE0-D3(BJ)": 48.0, "r²SCAN-D4": 36.4, "LC-ωPBE-D3(BJ)": 53.9, "ωB97M-V in C-PCM": 39.6}, "energy_without_thermal_terms_by_ωB97M-V_kJ_per_mol": -36.2, "centre": "Ge2", "centre's_charge": 1.8, "centre's_neighbours": [{"atoms": "Ge2–O5", "group": "OH(Si), which leaves", "length_ang": 2.392, "bond_order": 0.19, "charge": -0.9, "hydrogen_bonds_accepted": 0}, {"atoms": "Ge2–O1", "group": "OH", "length_ang": 1.761, "bond_order": 0.82, "charge": -0.89, "hydrogen_bonds_accepted": 0, "angle_from_the_leaving_atom": 85}, {"atoms": "Ge2–O3", "group": "OH", "length_ang": 1.778, "bond_order": 0.76, "charge": -0.86, "hydrogen_bonds_accepted": 0, "angle_from_the_leaving_atom": 85}, {"atoms": "Ge2–O4", "group": "OH", "length_ang": 1.784, "bond_order": 0.75, "charge": -0.83, "hydrogen_bonds_accepted": 1, "angle_from_the_leaving_atom": 80}, {"atoms": "Ge2–F7", "group": "F", "length_ang": 1.792, "bond_order": 0.57, "charge": -0.61, "hydrogen_bonds_accepted": 0, "angle_from_the_leaving_atom": 174}], "other_changing_bonds": [{"atoms": "O5–H17", "length_ang": 1.036, "bond_order": 0.63}, {"atoms": "F8–H17", "length_ang": 1.42, "bond_order": 0.2}]}, {"point": "the products' complex", "molecules": "GeH₃O₃F₂⁻ + SiH₄O + 2 H₂O", "free_energy_at_25_C_kJ_per_mol": {"ωB97M-V": -1.7, "PBE0-D3(BJ)": 5.8, "r²SCAN-D4": -9.9, "LC-ωPBE-D3(BJ)": 11.3, "ωB97M-V in C-PCM": -4.5}, "energy_without_thermal_terms_by_ωB97M-V_kJ_per_mol": -88.3, "centre": "Ge2", "centre's_charge": 1.79, "centre's_neighbours": [{"atoms": "Ge2–O5", "group": "OH(Si), which leaves", "length_ang": 3.794, "bond_order": 0, "charge": -0.91, "hydrogen_bonds_accepted": 1}, {"atoms": "Ge2–O1", "group": "OH", "length_ang": 1.818, "bond_order": 0.67, "charge": -0.84, "hydrogen_bonds_accepted": 1}, {"atoms": "Ge2–O3", "group": "OH", "length_ang": 1.799, "bond_order": 0.73, "charge": -0.89, "hydrogen_bonds_accepted": 0}, {"atoms": "Ge2–O4", "group": "OH", "length_ang": 1.783, "bond_order": 0.76, "charge": -0.9, "hydrogen_bonds_accepted": 0}, {"atoms": "Ge2–F7", "group": "F", "length_ang": 1.887, "bond_order": 0.45, "charge": -0.63, "hydrogen_bonds_accepted": 1}, {"atoms": "Ge2–F8", "group": "F", "length_ang": 1.847, "bond_order": 0.49, "charge": -0.65, "hydrogen_bonds_accepted": 0}]}], "barrier": {"at_25_C_kJ_per_mol": {"ωB97M-V": 44.5, "PBE0-D3(BJ)": 48.0, "r²SCAN-D4": 36.4, "LC-ωPBE-D3(BJ)": 53.9, "ωB97M-V in C-PCM": 39.6}, "range_over_the_methods_kJ_per_mol": 17.5, "that_range_as_percent_of_ωB97M-V's_barrier": 39, "by_ωB97M-V_it_runs": "from the separate reactants to saddle 2", "its_parts_by_ωB97M-V_kJ_per_mol": {"energy_in_a_vacuum": -89.0, "the_continuum": 52.8, "zero_point_energy": 15.4, "thermal_enthalpy": -5.2, "minus_T_times_entropy": 70.5}, "the_same_rise_by_the_structures'_B3LYP-D4_kJ_per_mol": 50.4}, "rates": [{"celsius": 25, "barrier_by_ωB97M-V_kJ_per_mol": 44.5, "log10_of_the_rate_per_second_with_1_mol_per_L_of_etchant": {"ωB97M-V": 5.0, "PBE0-D3(BJ)": 4.4, "r²SCAN-D4": 6.4, "LC-ωPBE-D3(BJ)": 3.3, "ωB97M-V in C-PCM": 5.9}, "log10_of_the_dilute_rate_constant_from_the_separate_reactants_by_ωB97M-V_L_per_mol_s": 5.0}, {"celsius": 80, "barrier_by_ωB97M-V_kJ_per_mol": 57.1, "log10_of_the_rate_per_second_with_1_mol_per_L_of_etchant": {"ωB97M-V": 4.4, "PBE0-D3(BJ)": 3.9, "r²SCAN-D4": 5.6, "LC-ωPBE-D3(BJ)": 3.0, "ωB97M-V in C-PCM": 5.1}}], "net_reaction": {"about": "That bond's reaction with the neutral reagent, between separate molecules in the continuum with no explicit water, each at 1 mol/L but for water, which is pure. Against eight measured equilibria, ωB97M-V's net reactions are 28 kJ/mol (109%) too favourable for the four in which HF replaces a borate's OH, and 6 (47%) off on average for the rest. Against the NBS tables (Wagman et al., J. Phys. Chem. Ref. Data 11, Suppl. 2, 1982), ωB97M-V in SMD hydrates a lone HF 14 kJ/mol (43%) too weakly, and a water 4 kJ/mol (16%) too strongly, which by itself makes the side with HF too high.", "smiles": "F + [OH][Ge]([OH])([OH])[O][SiH3] >> O[SiH3] + [OH][Ge]([OH])([OH])[F]", "free_energy_at_25_C_kJ_per_mol": {"ωB97M-V": -21.6, "PBE0-D3(BJ)": -20.3, "r²SCAN-D4": -24.2, "LC-ωPBE-D3(BJ)": -19.8, "CCSD(T)": -17.1, "ωB97M-V in C-PCM": -17.2}, "energy_without_thermal_terms_by_ωB97M-V_kJ_per_mol": -16.5}, "other_saddles_or_held_points": {"about": "These are the structures' own B3LYP-D4 energies, with no thermal terms, above the reactants' complex. None is on the paths above.", "list": [{"between": ["the products' complex", "an adduct"], "is_a_saddle": true, "energy_kJ_per_mol": 27.6, "changing_bonds_ang": ["Ge–O 2.67"]}, {"between": ["the products' complex", "an adduct"], "is_a_saddle": true, "energy_kJ_per_mol": 29.7, "changing_bonds_ang": ["Ge–O 2.67"]}, {"between": ["an adduct", "an adduct"], "is_a_saddle": true, "energy_kJ_per_mol": 35.6, "changing_bonds_ang": ["O–H 1.62", "O–H 1.26", "O–H 1.17"]}, {"between": ["intermediate 1", "an adduct"], "is_a_saddle": true, "energy_kJ_per_mol": 41.9, "changing_bonds_ang": ["F–H 2.25"]}, {"between": ["intermediate 1", "an adduct"], "is_a_saddle": true, "energy_kJ_per_mol": 53.6, "changing_bonds_ang": ["Ge–F 2.23", "F–H 1.14", "O–H 1.21", "O–H 1.02"]}]}, "starts_in_the_search": 9605, "series": ["Ge–OSiH₃, with OH or F on the centre, in which what changes is the number of F groups on the centre", "Ge(OH)₃–OSiH₃ with each etchant"], "structures_ang": {"the separate cluster": ["O 1.865 -1.162 -1.121", "Ge 0.266 -0.451 -0.840", "O -0.191 0.815 -1.991", "O -1.086 -1.580 -1.021", "O 0.420 0.152 0.808", "Si -0.483 0.978 1.921", "H 1.944 -1.561 -2.004", "H 0.478 1.516 -2.065", "H -0.996 -2.368 -0.460", "H -0.630 2.396 1.510", "H 0.240 0.899 3.210", "H -1.827 0.366 2.054"], "the reactants' complex": ["O 0.781 -0.466 1.390", "Ge 0.257 -0.955 -0.233", "O -1.495 -0.883 -0.457", "O 1.156 -0.143 -1.521", "O 0.669 -2.668 -0.367", "Si 1.391 -3.812 0.577", "F -0.528 3.158 0.264", "F 1.006 2.194 1.682", "O 0.139 2.271 -2.155", "O -2.592 1.480 0.240", "H 0.865 0.512 1.493", "H -1.887 -0.004 -0.193", "H 0.763 0.740 -1.769", "H 1.377 -5.080 -0.188", "H 2.792 -3.430 0.884", "H 0.651 -3.990 1.851", "H 0.299 2.657 1.026", "H -0.137 2.653 -1.286", "H -0.681 2.186 -2.666", "H -1.863 2.145 0.293", "H -2.960 1.435 1.135"], "saddle 1": ["O 0.994 0.570 0.894", "Ge 1.060 0.009 -0.810", "O 2.640 -0.324 -1.551", "O -0.267 -1.020 -1.366", "O 0.744 1.571 -1.637", "Si -0.382 2.757 -1.507", "F 1.812 -1.918 0.399", "F 0.371 -3.225 1.639", "O -1.640 0.680 1.823", "O -1.822 -1.864 0.689", "H 1.328 -0.146 1.462", "H 2.987 -1.147 -1.166", "H -0.837 -1.358 -0.622", "H -0.518 3.418 -2.828", "H -1.699 2.206 -1.096", "H 0.035 3.770 -0.503", "H 1.041 -2.639 1.070", "H -0.710 0.758 1.511", "H -2.138 1.303 1.271", "H -1.150 -2.397 1.161", "H -1.849 -1.003 1.167"], "intermediate 1": ["O -1.683 2.333 0.549", "Ge -0.553 1.064 -0.046", "O -0.954 0.029 -1.485", "O -1.342 -0.146 1.141", "O 1.071 0.830 0.696", "Si 2.530 1.490 0.309", "F 0.196 2.333 -1.238", "F -3.657 -0.715 0.900", "O 0.090 -2.492 1.304", "O 0.267 -2.421 -1.424", "H -1.523 3.158 0.064", "H -0.666 0.483 -2.293", "H -0.812 -0.974 1.243", "H 3.517 0.886 1.240", "H 2.942 1.171 -1.081", "H 2.549 2.962 0.497", "H -2.655 -0.470 0.992", "H 0.975 -2.336 1.669", "H 0.224 -2.560 0.325", "H -0.207 -1.556 -1.507", "H -0.309 -3.069 -1.856"], "saddle 2": ["O 0.306 -0.883 1.840", "Ge 1.298 -0.930 0.386", "O 2.861 -0.085 0.343", "O 0.577 -1.241 -1.215", "O 0.367 1.225 -0.075", "Si 1.168 2.592 -0.568", "F 1.905 -2.603 0.591", "F -1.433 1.034 1.558", "O -1.836 -2.630 -0.828", "O -3.268 -0.432 0.268", "H -0.388 -0.164 1.828", "H 2.999 0.478 1.123", "H 0.213 -0.407 -1.561", "H 1.908 2.256 -1.804", "H 2.118 3.064 0.469", "H 0.178 3.664 -0.840", "H -0.441 1.277 0.572", "H -2.196 -2.914 -1.682", "H -0.971 -2.216 -1.043", "H -2.773 -1.191 -0.108", "H -2.592 0.106 0.744"], "the products' complex": ["O -0.167 2.049 0.216", "Ge -1.575 1.048 0.782", "O -3.239 1.731 0.787", "O -1.246 -0.619 1.323", "O 1.932 0.588 -0.592", "Si 2.663 -0.352 0.560", "F -1.818 0.526 -1.015", "F -1.356 1.673 2.506", "O 0.169 -0.677 -2.400", "O -0.693 -2.577 -0.580", "H 0.159 2.589 0.955", "H -3.655 1.569 -0.074", "H -1.120 -1.263 0.585", "H 1.981 -1.663 0.699", "H 2.655 0.337 1.875", "H 4.057 -0.580 0.112", "H 1.159 1.151 -0.305", "H -0.594 -0.172 -2.041", "H 0.926 -0.292 -1.910", "H -0.299 -2.014 -1.290", "H 0.060 -3.050 -0.194"]}, "run_times": ["search by a learned potential (OrbMol-v2) plus a model of solvation, 3 runs (9 to 21 atoms): 72 to 1,240 s each on 16 vCPUs (AMD EPYC, Intel Xeon).", "convergence of saddles, with the descents to their ends, by B3LYP-D4 in C-PCM water, in PySCF, 7 runs (21 atoms): 324 to 1,367 s each on 8 vCPUs (AMD EPYC, Intel Xeon).", "relaxation of the lowest candidates by B3LYP-D4 in C-PCM water, in PySCF, 3 runs (21 atoms): 257 to 349 s each on 8 vCPUs (AMD EPYC, Intel Xeon).", "vibrations by B3LYP-D4 in C-PCM water, in PySCF, 5 runs (21 atoms): 390 to 626 s each on 16 vCPUs (AMD EPYC, Intel Xeon).", "def2-TZVPD single points in PySCF, in four functionals in SMD water, and in ωB97M-V also in C-PCM and a vacuum, 15 runs (2 to 21 atoms): 11 to 762 s each on 4 vCPUs (AMD EPYC, Intel Xeon).", "relaxation of the lowest candidates by B3LYP-D4 in C-PCM water, in PySCF, 5 runs (2 to 12 atoms): 12 to 307 s each on 4 vCPUs (AMD EPYC, Intel Xeon).", "vibrations by B3LYP-D4 in C-PCM water, in PySCF, 5 runs (2 to 12 atoms): 7 to 275 s each on 4 vCPUs (AMD EPYC).", "search by a learned potential (OrbMol-v2) plus a model of solvation, 3 runs (2 to 8 atoms): 11 to 182 s each on 4 vCPUs (AMD EPYC)."]}